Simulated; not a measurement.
{"material": "amorphous Fe₆₂B₂₈Si₁₀", "nominal_atomic_percent": {"B": 28.0, "Fe": 62.0, "Si": 10.0}, "how_its_cells_were_made": "The learned potential PET-OMat-S 1.0 cooled 4 melts of about 100 atoms (starting temperature 2200 to 2400 K) at 61 to 67 K/ps, with its pressure corrected to DFT's, to 45% of their starting temperature, and then to 300 K in a few ps. VASP, in r²SCAN at one k-point, with collinear spin from a ferromagnetic start, then relaxed each glass's atoms and volume at 0 K. So fast a quench leaves more disorder than a real glass has, and the composition may really crystallise or unmix.", "cell": "Number 4 of 4. One cell's values scatter about the glass's.", "atoms_in_the_cell": {"B": 28, "Fe": 62, "Si": 10}, "structure": {"method": "A learned potential's quench, relaxed in r²SCAN by VASP.", "cubic_cell_side_angstrom": 9.973, "positions_angstrom": {"B": [[1.41, 4.95, 3.73], [9.86, 5.22, 0.14], [2.32, 6.56, 2.86], [8.37, 5.25, 6.36], [3.3, 1.89, 5.71], [9.14, 2.4, 2.79], [0.84, 1.1, 8.42], [0.93, 9.33, 3.48], [5.64, 5.17, 7.37], [2.86, 8.68, 0.69], [4.65, 8.84, 3.15], [3.76, 1.62, 7.41], [8.43, 3.67, 5.61], [7.83, 3.33, 1.99], [6.02, 6.17, 4.47], [3.95, 4.47, 0.47], [2.81, 5.86, 4.38], [8.66, 6.4, 2.73], [3.27, 8.06, 2.28], [5.29, 2.04, 0.17], [7.26, 7.39, 6.48], [4.89, 7.11, 9.52], [9.7, 9.07, 0.92], [7.35, 6.41, 1.48], [7.97, 9.06, 0.85], [2.5, 1.17, 8.54], [7.77, 1.38, 8.17], [5.37, 8.75, 8.98]], "Fe": [[6.59, 0.22, 9.78], [4.4, 5.89, 5.78], [1.31, 2.92, 2.77], [9.06, 8.39, 8.89], [1.69, 2.39, 7.05], [7.23, 9.25, 7.63], [0.31, 4.85, 5.68], [5.79, 8.16, 5.14], [9.56, 0.28, 7.06], [7.82, 4.84, 0.37], [4.47, 6.65, 3.19], [3.54, 2.92, 9.03], [9.67, 4.98, 8.15], [2.47, 3.83, 5.09], [8.19, 8.84, 5.35], [6.86, 7.59, 9.9], [5.77, 1.87, 8.09], [5.58, 7.26, 7.58], [0.6, 8.86, 5.43], [1.77, 1.01, 4.53], [8.94, 8.66, 2.94], [1.22, 6.56, 9.2], [1.96, 6.55, 6.31], [1.86, 4.33, 0.15], [1.36, 9.52, 9.67], [4.85, 8.53, 1.09], [3.18, 4.57, 2.45], [6.66, 7.8, 2.82], [0.41, 6.92, 4.0], [9.64, 3.19, 0.91], [0.39, 0.76, 2.02], [6.54, 4.38, 5.58], [9.13, 7.08, 0.87], [3.87, 5.6, 8.58], [3.97, 0.42, 9.73], [5.67, 3.41, 1.78], [2.47, 0.05, 6.71], [3.13, 6.52, 0.82], [7.34, 2.49, 0.04], [5.43, 5.83, 1.06], [9.36, 7.09, 6.79], [9.21, 4.38, 3.5], [4.26, 3.64, 6.77], [7.08, 2.65, 3.87], [1.56, 1.87, 0.25], [4.95, 9.83, 7.2], [5.65, 4.12, 9.23], [1.27, 8.12, 1.85], [7.77, 1.72, 6.09], [3.88, 2.3, 3.7], [5.33, 0.83, 2.09], [9.14, 0.76, 9.69], [7.44, 3.74, 7.67], [2.83, 0.24, 2.3], [2.7, 8.22, 4.28], [7.82, 0.96, 1.98], [4.3, 0.13, 4.73], [8.01, 6.5, 4.69], [3.33, 8.16, 8.69], [9.21, 0.76, 4.16], [0.7, 5.57, 1.91], [6.93, 5.09, 2.94]], "Si": [[3.76, 8.06, 6.38], [1.13, 8.35, 7.67], [4.9, 4.37, 3.98], [3.46, 2.43, 1.38], [6.75, 0.19, 4.05], [0.1, 2.5, 5.37], [9.48, 2.66, 8.35], [5.5, 1.93, 5.68], [2.02, 4.59, 7.6], [7.51, 6.14, 8.24]]}}, "density": {"method": "The volume that VASP's r²SCAN gave after the learned potential's quench.", "known_error": "Against 31 measured amorphous metals it was 3% high on average, and its root-mean-square error in a change was 9%.", "g_per_cm3": 6.77}}